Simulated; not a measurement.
{"formula": "CdP2", "space_group": "P4_32_12", "property": "Seebeck coefficient against doping and temperature", "of": {"carriers": "electrons"}, "method": {"name": "Boltzmann equation at a constant relaxation time, on r²SCAN's bands with spin–orbit coupling", "program": "The DFT code and BoltzTraP2 26.3.1", "known_error": "In our only tests with gaps over 1 eV in r²SCAN, on three oxides and TiCoSb, whose gaps reach 2.2 eV, it fell short of all 14 measured coefficients, typically by a third. Our checks add no k-points between the lines that a note describes, so a value can occasionally be off by several times what they show, above all where many bands cross near an edge, as in a supercell."}, "notes": ["Each mass is that of one parabolic band with as many electrons and the same conductivity or Seebeck coefficient.", "The values without an axis are for grains of all orientations side by side.", "While one sign of carrier conducts, the coefficient depends on how the relaxation time changes with energy, and not on its length. The second set of values has scattering in proportion to the density of states, which in doped crystals missed measurements by more, nearly always falling short, and sometimes had the wrong sign.", "Doping only moves the Fermi level in the static crystal's bands, which is crude at 10²¹ per cm³. Phonon drag and polarons are left out, and whether the crystal can be so doped or so heated isn't calculated.", "The remaining notes are on the crystal's structure and ground state.", "The gap in r²SCAN is typically 20 to 30% too narrow, by our tests."], "caution": "Some of these results are doubtful; see the notes after them.", "values": {"net_doping_per_cm3": [1e+18, 1e+19, 1e+20, 1e+21], "seebeck_coefficient_microvolt_per_K": {"300 K": [-522, -326, -143, -42], "600 K": [-606, -408, -215, -80], "900 K": [-662, -464, -270, -116]}, "seebeck_coefficient_with_scattering_by_density_of_states_microvolt_per_K": {"300 K": [-478, -281, -104, -6], "600 K": [-560, -362, -171, -35], "900 K": [-609, -411, -217, -61]}, "seebeck_coefficient_by_axis_microvolt_per_K": {"a": {"300 K": [-523, -326, -147, -42], "600 K": [-612, -415, -223, -84], "900 K": [-670, -472, -278, -120]}, "c": {"300 K": [-520, -323, -132, -46], "600 K": [-580, -381, -184, -53], "900 K": [-625, -427, -232, -87]}}, "conductivity_over_relaxation_time_1e18_per_ohm_m_s": {"300 K": [0.047, 0.47, 4.3, 24], "600 K": [0.038, 0.38, 3.6, 25], "900 K": [0.032, 0.32, 3.1, 24]}, "conductivity_over_relaxation_time_by_axis_1e18_per_ohm_m_s": {"a": {"300 K": [0.054, 0.54, 4.9, 32], "600 K": [0.045, 0.45, 4.3, 32], "900 K": [0.04, 0.4, 3.8, 32]}, "c": {"300 K": [0.033, 0.33, 3.0, 8.4], "600 K": [0.024, 0.24, 2.1, 8.9], "900 K": [0.017, 0.17, 1.6, 8.7]}}, "undoped_seebeck_coefficient_microvolt_per_K": {"900 K": -275}, "undoped_seebeck_coefficient_with_scattering_by_density_of_states_microvolt_per_K": {"900 K": -682}, "undoped_seebeck_coefficient_by_axis_microvolt_per_K": {"a": {"900 K": -489}, "c": {"900 K": 263}}, "undoped_conductivity_over_relaxation_time_1e18_per_ohm_m_s": {"900 K": 0.00049}, "undoped_conductivity_over_relaxation_time_by_axis_1e18_per_ohm_m_s": {"a": {"900 K": 0.00053}, "c": {"900 K": 0.00042}}, "undoped_carriers_of_each_sign_per_cm3": {"900 K": 9800000000000000.0}, "fermi_level_above_the_conduction_band_bottom_eV": {"300 K": [-0.1, -0.03, 0.04, 0.24], "600 K": [-0.25, -0.13, 0.0, 0.23], "900 K": [-0.43, -0.25, -0.06, 0.21]}, "conductivity_mass_in_electron_masses": {"300 K": [0.6, 0.6, 0.66, 1.2], "600 K": [0.74, 0.74, 0.79, 1.1], "900 K": [0.87, 0.88, 0.91, 1.2]}, "seebeck_mass_in_electron_masses": {"300 K": [1.3, 1.2, 1.2, 1.4], "600 K": [1.2, 1.2, 1.2, 1.4], "900 K": [1.2, 1.2, 1.2, 1.4]}, "highest_power_factor_over_relaxation_time_1e10_W_per_m_K2_s": {"300 K": 8.8, "600 K": 18, "900 K": 32}, "doping_at_that_power_factor_per_cm3": {"300 K": 9e+19, "600 K": 2e+20, "900 K": 1e+21}, "seebeck_coefficient_at_that_power_factor_microvolt_per_K": {"300 K": -154, "600 K": -165, "900 K": -116}, "gap_of_these_bands_eV": 1.65}, "structure": {"cell": {"a": 5.317, "c": 19.838}, "sites": [["Cd", "8b", 0.1264, 0.3477, 0.2016], ["P", "8b", 0.0202, 0.0231, 0.626], ["P", "8b", 0.1925, 0.7147, 0.4348]], "relaxed_in": "r²SCAN", "starting_structure": "a calculated one from the Materials Project"}, "ground_state": {"method": "r²SCAN", "program": "dft", "energy_above_hull_meV_per_atom": 0, "magnetic_order": "none"}, "notes_on_the_results": {"notes": ["The bands have a gap of 1.65 eV, against a gap of 1.66 eV without spin–orbit coupling.", "The sums count the calculated bands' states within 1.2 eV of the band edges, with BoltzTraP2's limit on the Fermi function's argument (fd._FD_XMAX) set to 60. For the second set, our script finds the mean squared velocity at each energy in bins of 0.005 meV, on up to eight randomly shifted k-meshes.", "BoltzTraP2 interpolated the bands from 855 k-points that symmetry leaves distinct, and misses further points near the edges by about 2 meV. The crystal's lattice planes lie up to 19.8 Å apart, so each k-point near a band edge was put on a line of 16 across the zone, at right angles to those planes. As a check, the sums were repeated with lines of half as many, and with a Fourier series that is smoother from one line to the next, each time with other random shifts. That changes the given tables of Seebeck coefficients and conductivities by 4% or less, with a coefficient's size taken as at least 86 μV/K and at most 500.", "The undoped values hang on the gap, and the coefficient above all on the assumption that electrons and holes have the same relaxation time. At 900 K they hold only for a perfect crystal, since a real one's defects can outnumber so few carriers. At 300 and 600 K so few carriers cross the gap that they aren't given.", "The highest power factor is sought among the dopings of 10¹⁷ to 10²¹ per cm³ that give the coefficient the carriers' own sign, and leave the Fermi level within 0.5 eV of the gap. At 900 K it is still rising at one of those limits."]}, "run_times": {"this_property": ["r²SCAN+SOC single point with band energies, 2 runs (24 atoms, 18 k-points): 4 s (bands at 15 k-points) and 7 s (bands at 87 k-points) on one H100 GPU.", "r²SCAN+SOC single point with band energies, 6 runs (24 atoms, 18 k-points): from 2.6 min (bands at 114 k-points) to 11 min (bands at 136 k-points) on 16 vCPUs, summing to 47 min.", "BoltzTraP2, band interpolation and Boltzmann transport, 3 runs (24 atoms, 48 bands): from 18 s (475 irreducible k-points) to 67 s (855 irreducible k-points) on 4 vCPUs (AMD EPYC), summing to 2.1 min.", "Together these used 13 vCPU-hours and 11 s of an H100."]}}